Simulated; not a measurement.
{"formula": "SmIrSb", "space_group": "Pnma", "property": "Bader charges", "method": {"name": "r²SCAN, with Bader's analysis of the density", "program": "our DFT code", "known_error": "In our tests on ten compounds of lanthanides with 4f in the core, our DFT code's charge on the lanthanide was 0.03 to 0.08 e higher than VASP's, and no other element's differed by more."}, "notes": ["A Bader charge is not an oxidation state: in a salt it's usually smaller, and in an alloy it also counts how the atoms share the space.", "Our own script averages the atoms' charges, and gives any maximum of the density on a bond between two like atoms of a non-metal or metalloid to those atoms.", "Electrons between the atoms, as in an electride, count as an atom's unless the density has a maximum there.", "The values leave out spin–orbit coupling.", "The remaining notes are on the crystal's structure and ground state.", "Sm is calculated as trivalent, with its 4f electrons held in the core, so their moment and levels are left out. Its PAW file is pslibrary's, regenerated with an added f projector that was set by agreement with VASP.", "The ground state's values with spin–orbit coupling are our DFT code's without it, plus the changes that VASP finds in r²SCAN, since our DFT code can't add it with our PAW files that hold 4f electrons in the core."], "structure": {"cell": {"a": 7.311, "b": 4.547, "c": 7.912}, "sites": [["Sm", "4c", 0.0139, 0.25, 0.193], ["Ir", "4c", 0.2958, 0.25, 0.9112], ["Sb", "4c", 0.1773, 0.25, 0.588]], "relaxed_in": "r²SCAN", "starting_structure": "a calculated one from the Materials Project"}, "values": {"mean_charges_e": {"Sm": 1.58, "Ir": -1.48, "Sb": -0.1}, "mean_basin_volumes_Å3": {"Sm": 18.2, "Ir": 25.3, "Sb": 22.3}}, "ground_state": {"method": "r²SCAN", "program": "our DFT code", "energy_above_hull_meV_per_atom": 0, "magnetic_order_without_4f_moments": "none"}, "run_times": {"this_property": ["Our DFT code, r²SCAN single point with Bader charges (12 atoms, 320 k-points): 57 s on 4 vCPUs (AMD EPYC)."]}}